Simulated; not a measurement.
{"formula": "Ca2RuGa6", "space_group": "P-3m1", "property": "relaxed structure and formation energy", "method": {"name": "r²SCAN", "program": "dft", "known_error": "On alloys and other crystals with few anions or none in our tests, it missed measured formation enthalpies by 0.05 eV per atom and volumes by 1.5% on average. Its competing phases and elements may have used any of our builds. Put on one zero, their energies agreed within 0.13 meV per atom in nine of ten, but about one magnetic run in fifty ended in another state."}, "notes": ["A learned potential took the relaxation's first steps, and DFT finished it. No distortion of lower symmetry was looked for, except any that an order of spins or orbitals brings, so the crystal may be unstable against one.", "The hull is built from a list of measured and predicted phases of these elements, in the same method. Most of those were relaxed by a learned potential and then loosely by DFT, which in a few left the potential's cell as it was.", "In our tests the cohesive energies of 22 transition metals missed by 0.4 eV per atom on average, and a compound carries its elements' errors in proportion.", "The states at the Fermi level are averaged over about 0.1 eV.", "The formation energy is relative to fcc Ca, hcp Ru and α-Ga.", "Our list of phases has no other structure of this formula, so none was compared."], "structure": {"cell": {"a": 5.762, "c": 5.834}, "sites": [["Ca", "2d", "1/3", "2/3", 0.1445], ["Ru", "1a", 0, 0, 0], ["Ga", "6i", 0.1711, 0.8289, 0.6753]], "relaxed_in": "r²SCAN", "before_relaxation": {"source": "a calculated one from the Alexandria database", "space_group": "P-3m1", "cell": {"a": 5.822, "c": 5.894}, "sites": [["Ca", "2d", "1/3", "2/3", 0.1452], ["Ru", "1a", 0, 0, 0], ["Ga", "6i", 0.1705, 0.8295, 0.6756]]}}, "values": {"formation_energy_eV_per_atom": -0.442, "energy_above_hull_meV_per_atom": 105, "cohesive_energy_eV_per_atom": 3.5, "band_gap_eV": 0.0, "states_at_fermi_level_per_eV_per_atom": 0.3, "unenhanced_sommerfeld_coefficient_mJ_per_K2_per_mol_of_atoms": 0.71, "density_g_per_cm3": 5.94, "volume_Å3_per_atom": 18.64, "magnetic_order": "none", "dimensions_of_bonding": 3, "is_polar": false, "nearest_neighbours_Å": {"Ru–Ga": 2.55, "Ca–Ga": 3.07}, "neighbours": {"Ca": "12 Ga (6 at 3.07, 3 at 3.18 and 3 at 3.49 Å), 3 Ru at 3.43 Å and 3 Ca at 3.73 Å", "Ru": "6 Ga at 2.55 Å and 6 Ca at 3.43 Å [icosahedron]", "Ga": "1 Ru at 2.55 Å, 6 Ga (2 at 2.66, 2 at 2.80 and 2 at 2.96 Å) and 4 Ca (2 at 3.07, 1 at 3.18 and 1 at 3.49 Å)"}, "lowest_mixture_of_other_formulas": [{"formula": "CaGa2", "space_group": "P6_3/mmc", "share_of_atoms": 0.667, "formation_energy_eV_per_atom": -0.601, "structure_is_from": "the Materials Project"}, {"formula": "RuGa2", "space_group": "Fddd", "share_of_atoms": 0.333, "formation_energy_eV_per_atom": -0.439, "structure_is_from": "the Materials Project"}], "energy_above_that_mixture_meV_per_atom": 105}, "notes_on_the_results": {"notes": ["No lower state came from starting with parallel or opposed spins."]}, "run_times": {"relaxation_and_ground_state": ["The learned potential PET-MAD, first guess at the structure, which DFT may not use (9 atoms): 9 s on 4 vCPUs (AMD EPYC).", "r²SCAN single point, 6 runs (9 atoms): from 9 s (180 k-points, light settings) to 22 s (675 k-points) on 4 vCPUs (Intel Xeon), summing to 88 s.", "r²SCAN single point, 3 runs (18 atoms, spin-polarised, light settings): from 4 s to 7 s (both of those: 108 k-points) on 16 vCPUs (AMD EPYC), summing to 17 s.", "r²SCAN relaxation (9 atoms, 336 k-points, 5 steps): 6 s on 16 vCPUs (AMD EPYC).", "r²SCAN single point with band energies (9 atoms, 336 k-points, bands at 189 k-points): 12 s on 16 vCPUs (AMD EPYC).", "Together these used 16 vCPU-minutes."]}}